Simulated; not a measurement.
{"formula": "FeV6Sb3O24", "space_group": "R3", "property": "relaxed structure and formation energy", "method": {"name": "r²SCAN+U (U = 2.5 eV on Fe and 1 eV on V)", "program": "dft", "known_error": "On oxides and halides with a U in our tests, it missed measured formation enthalpies by 0.03 eV per atom and volumes by 1% on average. Its competing phases and elements may have used one too. Put on one zero, their energies agreed within 0.13 meV per atom in nine of ten, but about one magnetic run in fifty ended in another state."}, "notes": ["A learned potential took the relaxation's first steps, and DFT finished it. No distortion of lower symmetry was looked for, except any that an order of spins or orbitals brings, so the crystal may be unstable against one.", "The values with spin–orbit coupling rest on a further run, with no atom moved and the spins started along c. All the others leave it out.", "The hull is built from a list of measured and predicted phases of these elements, in the same method. Most of those were relaxed by a learned potential and then loosely by DFT, which in a few left the potential's cell as it was.", "The energies of the metals with a U, and of O₂, F₂ and Cl₂, each have a shift that is fitted to measured formation enthalpies.", "A label such as V1 counts that element's sites, in the structure's order.", "The formation energy is relative to Fe's fitted energy, V's fitted energy, rhombohedral Sb and O₂'s fitted energy.", "Our list of phases has no other structure of this formula, so none was compared.", "In our tests on oxides, the gap in r²SCAN with a U missed measured ones by 0.5 eV on average, and was about as often too wide as too narrow.", "r²SCAN+U can choose the wrong magnetic order, or give one to a crystal that really has none."], "caution": "Some of these results are doubtful; see the notes after them.", "structure": {"cell": {"a": 8.873, "c": 23.409}, "sites": [["Fe", "3a", 0, 0, -0.0039], ["V", "9b", 0.001, 0.2829, 0.1055], ["V", "9b", 0.0036, 0.718, 0.6042], ["Sb", "3a", 0, 0, 0.2095], ["Sb", "3a", 0, 0, 0.5006], ["Sb", "3a", 0, 0, 0.7141], ["O", "9b", -0.0162, 0.168, 0.7641], ["O", "9b", 0.0112, 0.1876, 0.0464], ["O", "9b", 0.0765, 0.8674, 0.2563], ["O", "9b", 0.0783, 0.8708, 0.5497], ["O", "9b", 0.1473, 0.6544, 0.6129], ["O", "9b", 0.1549, 0.6731, 0.3332], ["O", "9b", 0.2002, 0.4606, 0.8274], ["O", "9b", 0.206, 0.4585, 0.1197]], "relaxed_in": "r²SCAN+U (U = 2.5 eV on Fe and 1 eV on V)", "before_relaxation": {"source": "a guess, made by putting other elements into another crystal's structure, and relaxing or resizing it with learned potentials", "space_group": "R3", "cell": {"a": 8.994, "c": 23.736}, "sites": [["Fe", "3a", 0, 0, 0], ["V", "9b", 0.0012, 0.2822, 0.1048], ["V", "9b", 0.0056, 0.7175, 0.6046], ["Sb", "3a", 0, 0, 0.2092], ["Sb", "3a", 0, 0, 0.5014], ["Sb", "3a", 0, 0, 0.7114], ["O", "9b", 0.008, 0.178, 0.7606], ["O", "9b", 0.0306, 0.1934, 0.0474], ["O", "9b", 0.0532, 0.8542, 0.2563], ["O", "9b", 0.0665, 0.8624, 0.549], ["O", "9b", 0.1636, 0.6765, 0.6165], ["O", "9b", 0.1686, 0.6928, 0.3309], ["O", "9b", 0.1921, 0.4655, 0.8279], ["O", "9b", 0.1934, 0.4682, 0.1197]]}}, "values": {"formation_energy_eV_per_atom": -2.055, "energy_above_hull_meV_per_atom": 0, "band_gap_eV": 2.74, "gap_is_direct": false, "least_direct_gap_eV": 2.84, "density_g_per_cm3": 3.47, "volume_Å3_per_atom": 15.65, "magnetic_order": "ferromagnetic", "kind_of_order_is_decided_in_this_method": false, "net_moment_μB_per_formula_unit": 5.0, "formation_energy_with_spin_orbit_eV_per_atom": -2.051, "band_gap_with_spin_orbit_eV": 2.74, "dimensions_of_bonding": 3, "is_polar": true, "nearest_neighbours_Å": {"V–O": 1.64, "Sb–O": 1.96, "Fe–O": 1.98}, "neighbours": {"Fe": "6 O (3 at 1.98 and 3 at 2.00 Å) [FeO₆ octahedron, angles 88 to 95°]", "V1 and V2": "4 O at 1.64 to 1.74 Å [VO₄ tetrahedron]", "Sb1, Sb2 and Sb3": "6 O at 1.96 to 1.98 Å [SbO₆ octahedron, angles 87 to 94°]", "O1, O3, O4, O6, O7 and O8": "1 V at 1.72 to 1.74 Å and 1 Sb at 1.96 to 1.98 Å (V–O–Sb 141 to 156°)", "O2 and O5": "1 V at 1.64 to 1.65 Å and 1 Fe at 1.98 to 2.00 Å (V–O–Fe 145 to 158°)"}, "shortest_distances_of_other_pairs_Å": {"Fe–V": 3.46, "V–Sb": 3.49}, "lowest_mixture_of_other_formulas": [{"formula": "VSbO5", "space_group": "C2/c", "share_of_atoms": 0.412, "formation_energy_eV_per_atom": -1.942, "structure_is_from": "Alexandria"}, {"formula": "V2O5", "space_group": "P4/n", "share_of_atoms": 0.412, "formation_energy_eV_per_atom": -2.296, "structure_is_from": "our own calculations"}, {"formula": "FeSbO4", "space_group": "I4_1md", "share_of_atoms": 0.176, "formation_energy_eV_per_atom": -1.694, "structure_is_from": "the Materials Project"}], "energy_above_that_mixture_meV_per_atom": -11}, "notes_on_the_results": {"notes": ["Through its 6 O, Fe shares corners with 6 V. Through its 4 O, each V shares corners with 1 Fe and 3 Sb. Through its 6 O, each Sb shares corners with 6 V.", "The V₂O₅ in the mixture lies 11 meV per atom below a measured form, which is in space group Pmmn (COD 2020756).", "The relaxed crystal is itself among the listed phases, one built by analogy with a form of FeSb₃P₆O₂₄.", "The magnetic order is undecided, since the lowest states are too close to rank with confidence. The spins lie 8.9 Å or more apart and hardly couple, so they would be paramagnetic at all but the lowest temperatures.", "The gap depends on the order: in r²SCAN+U and on the same k-points, another state, with opposed spins and no net moment, has a gap that is 0.05 eV wider.", "Occupations of the d shells' natural orbitals, out of 1 for each spin, with U = 2.5 eV on Fe and 1 eV on V: Fe, majority 0.99 × 3, 0.98 × 2 and minority 0.23 × 2, 0.09 × 3; V1, majority 0.36, 0.34, 0.33, 0.30, 0.29 and minority 0.35, 0.33, 0.32, 0.30, 0.28; V2, majority 0.36, 0.34, 0.33, 0.30, 0.29 and minority 0.35, 0.34, 0.31, 0.29, 0.28.", "The band gap runs from the top of the valence bands at a point near k = (0, 0, 0.26) in the majority spin to the bottom of the conduction bands at the zone-boundary point k = (0, 0, 1.5) in the other. The least direct gap within one spin lies at a point near k = (0, 0, 0.75). Here k is in the reciprocal axes of the conventional cell."]}, "run_times": {"relaxation_and_ground_state": ["The learned potential PET-OMat, first guess at the structure, which DFT may not use (34 atoms): 16 s on 4 vCPUs (AMD EPYC).", "r²SCAN+U single point (34 atoms, 16 k-points, spin-polarised): 32 s on 4 vCPUs (AMD EPYC).", "r²SCAN+U single point, 8 runs (spin-polarised): from 12 s (34 atoms, 25 k-points, light settings) to 62 s (68 atoms, 16 k-points, light settings) on 16 vCPUs (AMD EPYC), summing to 4.5 min.", "r²SCAN+U relaxation (34 atoms, 16 k-points, spin-polarised, 8 steps): 27 s on 16 vCPUs (AMD EPYC).", "r²SCAN+U single point (34 atoms, 25 k-points, light settings): 41 s on 4 vCPUs (AMD EPYC).", "r²SCAN+U single point with band energies, 4 runs (34 atoms, spin-polarised): from 25 s (16 k-points, bands at 11 k-points) to 97 s (98 k-points, bands at 34 k-points) on 16 vCPUs (AMD EPYC), summing to 4.3 min.", "r²SCAN+U+SOC single point with band energies (34 atoms, 16 k-points, bands at 11 k-points): 4.1 min on 16 vCPUs (AMD EPYC).", "Together these used 3.7 vCPU-hours."]}}